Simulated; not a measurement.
{"reaction": "GeH2I2 → GeH2I + I", "what": "Loss of I from diiodogermane as a radical, in the gas", "about": "Each species is calculated as one uncharged molecule in vacuum, in its lowest form found, whatever its form in a real solid, liquid or vapour. Molecules are chosen to fill series, and some have never been made.", "series": ["Loss of I from MH2I2 as a radical, in the gas", "Loss of X from GeH2X2 as a radical, in the gas", "Loss of I from GeIₙH₄₋ₙ as a radical, in the gas"], "method": {"program": "The DFT code, in Gaussian basis sets, with all electrons and scalar relativity (X2C).", "structures": "Shapes, conformers and spins were searched with the learned potential OrbMol-v2. The lowest few of each spin were then relaxed in PBE0-D3(BJ), which also gave the harmonic vibrations. That used x2c-TZVPPall on C and H, and the energies' basis on other atoms.", "energies": "Single points on those structures, each with a search for lower electronic states, in x2c-TZVPPall (quadruple zeta from K on) with added diffuse functions, and with no counterpoise correction. Open shells are unrestricted, and so is a singlet where that lowers it. Each species has the spin that is lowest in ωB97M-V, which is the main method. ωB97M(2) is a double hybrid.", "CCSD(T)": "On restricted Hartree–Fock orbitals, in x2c-TZVPPall, plus MP2's change on going to x2c-QZVPPall with added diffuse functions. Hf to Hg instead have cc-pwCVTZ-PP and cc-pwCVQZ-PP, with core potentials. The valence is correlated, with any shells just under it, and the rest is frozen. It isn't extrapolated to a complete basis.", "thermal_terms": "An ideal gas at 1 bar, of rigid rotors with PBE0-D3(BJ)'s unscaled harmonic vibrations. The entropy of modes under about 100 cm⁻¹ is damped by Grimme's formula. Only one conformer counts, so entropies and free energies of floppy molecules are rough. All the methods share these terms, and the spin–orbit shift.", "charges_and_bond_orders": "Intrinsic charges and spin populations come from the DFT code's own form of intrinsic atomic orbitals, and bond orders are Wiberg–Mayer indices in similar orbitals.", "spin_orbit_coupling": "Its shift is that of self-consistent two-component PBE0, in a triple-zeta basis with spin–orbit core potentials on heavy atoms. A light degenerate radical has its first-order lowering instead, and a free F, Cl or Br atom has its hydride's shift plus that lowering (an atom's from the DFT code's built-in PBE atom)."}, "check_against_measurements": "On 36 measured main-group bond enthalpies (nearly all to H, halogens or alkyls, and none of them to Ga or In), ωB97M-V is off by a mean of 10 kJ/mol (3.1%), and passes the marks that were set beforehand. Its changes between like molecules are 18% off, and 40 of the 40 clear ones have the right sign. The other methods' mean errors are PBE0-D3(BJ) 4.7% on 39, r²SCAN-D4 5.4% on 39, ωB97M(2) 3.3%, CCSD(T) 3.3% on 38. Cases that the two ωB97M functionals were probably fitted to don't count for those.", "check_of_the_search": "Of 139 random reactions that were searched again, with 2.5 times the effort and other random starts, 0 of 263 species and 2 of 32 saddles came out over 4 kJ/mol lower. The largest fall in a barrier was 41 kJ/mol (13%). The reaction enthalpies moved by a mean of 0.1 kJ/mol (0.04%). That leaves out 1 whose repeat hadn't ended.", "products_less_reactants": {"enthalpy_at_298_K_kJ_per_mol": {"ωB97M-V": 249.0, "PBE0-D3(BJ)": 260.9, "r²SCAN-D4": 253.1, "ωB97M(2)": 266.6, "CCSD(T)": 263.8}, "agreement": "The 5 values agree on its sign. They span 18 kJ/mol, or 7% of ωB97M-V's.", "its_parts_kJ_per_mol": {"ωB97M-V electronic energy": 285.1, "spin–orbit shift": -31.5, "PBE0-D3(BJ) zero-point energy": -7.1, "heating to 298 K": 2.4}, "PBE0-D3(BJ)_entropy_at_298_K_J_per_mol_K": 138, "ωB97M-V_Gibbs_energy_at_1_bar_kJ_per_mol": {"298 K": 208, "500 K": 179, "700 K": 151}, "D3(BJ)_dispersion's_part_of_PBE0's_value_kJ_per_mol": 7.8}, "the_broken_bond_in_PBE0-D3(BJ)": {"ligand": "I", "distances_Å": {"Ge–I": 2.505}, "bond_order": 0.98, "relaxed_force_constant_N_per_m": 172, "ligand's_intrinsic_charge_e": -0.15, "ligand's_Bader_charge_e": -0.34, "electronic_energy_to_part_the_unrelaxed_fragments_kJ_per_mol": 297, "their_relaxation_afterwards_kJ_per_mol": {"the rest": -1, "the ligand": 0}}, "ceilings_on_the_rate": {"method": "A rough ceiling, as no path was searched: the equilibrium constant, times the rate at which the two products would rejoin if every collision of hard spheres 5 Å across did so, and at most kT/h. A barrier to rejoining, a change of spin or the need to line up makes the real rate lower, perhaps by powers of ten. It's the forward rate alone, in the high-pressure limit, so a small molecule at a reactor's pressure can be far slower, and a surface far faster. The rates aren't checked against measurements, and an error of 10 kJ/mol changes one 8-fold at 300 °C. The methods share their entropies, whose error can be tenfold too, and isn't in the spread.", "200 °C": {"log10_of_the_rate_per_s": {"ωB97M-V": -10.6, "PBE0-D3(BJ)": -11.9, "r²SCAN-D4": -11.0, "ωB97M(2)": -12.5, "CCSD(T)": -12.2}, "spread_across_methods_in_powers_of_ten": 1.9, "in_ωB97M-V": {"set_by": "the products' parting", "ΔH_kJ_per_mol": 249, "log10_of_the_prefactor_of_exp(−ΔH/RT)_per_s": 16.9}}, "300 °C": {"log10_of_the_rate_per_s": {"ωB97M-V": -5.8, "PBE0-D3(BJ)": -6.9, "r²SCAN-D4": -6.2, "ωB97M(2)": -7.4, "CCSD(T)": -7.1}, "spread_across_methods_in_powers_of_ten": 1.6, "in_ωB97M-V": {"set_by": "the products' parting", "ΔH_kJ_per_mol": 249, "log10_of_the_prefactor_of_exp(−ΔH/RT)_per_s": 16.9}}, "400 °C": {"log10_of_the_rate_per_s": {"ωB97M-V": -2.4, "PBE0-D3(BJ)": -3.4, "r²SCAN-D4": -2.7, "ωB97M(2)": -3.8, "CCSD(T)": -3.6}, "spread_across_methods_in_powers_of_ten": 1.4, "in_ωB97M-V": {"set_by": "the products' parting", "ΔH_kJ_per_mol": 249, "log10_of_the_prefactor_of_exp(−ΔH/RT)_per_s": 16.9}}}, "species": [{"species": "GeH2I2", "name": "diiodogermane", "formula": "H2GeI2", "spin": "singlet", "starts_relaxed": {"by the learned potential": 16, "by DFT, until clearly higher": 3}, "in_PBE0-D3(BJ)": {"bonds_to_the_centre": [{"ligand": "H", "count": 2, "distances_Å": {"Ge–H": 1.522}, "bond_order": 0.92, "relaxed_force_constant_N_per_m": 275, "ligand's_intrinsic_charge_e": -0.06}, {"ligand": "I", "count": 2, "distances_Å": {"Ge–I": 2.504}, "bond_order": 0.98, "relaxed_force_constant_N_per_m": 172, "ligand's_intrinsic_charge_e": -0.15}], "angles_degrees": {"H–Ge–H": [114], "H–Ge–I": [108], "I–Ge–I": [110]}, "centre's_charge_e": {"intrinsic": 0.41, "Bader": 1.26}, "dipole_moment_D": 1.32, "highest_filled_level_eV": -7.67, "orbital_gap_eV": 5.62, "zero_point_energy_kJ_per_mol": 45.1, "entropy_at_298_K_J_per_mol_K": 338, "strongest_harmonic_infrared_bands_[cm⁻¹,km/mol]": [[266, 46], [720, 218], [844, 91], [2161, 56], [2180, 49]], "atoms_Å": "Ge 0.000 0.000 0.000; H -0.036 1.115 -1.035; H -0.898 0.249 1.204; I 2.355 -0.222 0.821; I -0.742 -2.120 -1.107"}}, {"species": "GeH2I", "name": "dihydridoiodogermanium", "formula": "H2GeI", "spin": "doublet", "⟨S²⟩_in_ωB97M-V": 0.753, "starts_relaxed": {"by the learned potential": 16, "by DFT, until clearly higher": 3}, "in_PBE0-D3(BJ)": {"bonds_to_the_centre": [{"ligand": "H", "count": 2, "distances_Å": {"Ge–H": 1.54}, "bond_order": 0.95, "relaxed_force_constant_N_per_m": 250, "ligand's_intrinsic_charge_e": -0.06}, {"ligand": "I", "count": 1, "distances_Å": {"Ge–I": 2.51}, "bond_order": 1.12, "relaxed_force_constant_N_per_m": 169, "ligand's_intrinsic_charge_e": -0.13}], "angles_degrees": {"H–Ge–H": [111], "H–Ge–I": [108]}, "centre's_charge_e": {"intrinsic": 0.25, "Bader": 0.95}, "centre's_intrinsic_spin_population": 0.8, "dipole_moment_D": 1.36, "highest_filled_level_eV": -6.5, "orbital_gap_eV": 3.04, "zero_point_energy_kJ_per_mol": 38.0, "entropy_at_298_K_J_per_mol_K": 295, "strongest_harmonic_infrared_bands_[cm⁻¹,km/mol]": [[248, 16], [604, 27], [825, 85], [2046, 76], [2099, 112]], "atoms_Å": "Ge 0.000 0.000 0.000; H 1.130 -0.843 -0.618; H 0.427 1.471 0.152; I -0.443 -0.902 2.300"}}, {"species": "I", "name": "iodine atom", "formula": "I", "smiles": "[I]", "spin": "doublet", "⟨S²⟩_in_ωB97M-V": 0.753}], "run_times": ["search over shapes, conformers and spins, with the learned potential OrbMol-v2, 2 runs (4 to 5 atoms): 14 to 17 s each on 4 vCPUs (AMD EPYC).", "PBE0-D3(BJ) relaxations and vibrations, in the DFT code, 3 runs (1 to 5 atoms): 6 to 351 s each on 4 vCPUs (AMD EPYC).", "single points in four functionals, with PBE0's charges and bond orders, in the DFT code, 3 runs (1 to 5 atoms): 7 to 101 s each on 4 vCPUs (AMD EPYC).", "PBE0 single points without and with spin–orbit coupling, in the DFT code, 3 runs (1 to 5 atoms): 4 to 20 s each on 4 vCPUs (AMD EPYC).", "CCSD(T) in a triple-zeta basis, and MP2 in a quadruple-zeta one, in the DFT code, 2 runs (4 to 5 atoms): 32 to 33 s each on 8 vCPUs (AMD EPYC).", "CCSD(T) in a triple-zeta basis, and MP2 in a quadruple-zeta one, in the DFT code (1 atoms): 5 s on 4 vCPUs (AMD EPYC).", "PBE0-D3(BJ) single points of the two unrelaxed fragments, in the DFT code (4 atoms): 8 s on 4 vCPUs (AMD EPYC)."]}